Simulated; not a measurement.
{"formula": "Rb2C3O3N3H", "space_group": "Cmcm", "property": "effective masses", "method": {"name": "r²SCAN without spin–orbit coupling or phonons, as the bare bands' conductivity masses, averaged over each edge's carriers at 300 K", "program": "The DFT code and BoltzTraP2 26.3.1"}, "notes": ["A carrier's mass is the harmonic mean over directions.", "The distance to the next band is the least at one k-point, among the states within 0.1 eV of the edge.", "Values are capped at 50 mₑ. A heavier mass is only rough, and the interpolation's noise can make it far too light.", "Coordinates of k are in the reciprocal axes of the conventional cell.", "The remaining notes are on the crystal's structure and ground state.", "The gap in r²SCAN is typically 20 to 30% too narrow, by our tests."], "caution": "Some of these results are doubtful; see the notes after them.", "structure": {"cell": {"a": 13.459, "b": 6.716, "c": 7.272}, "sites": [["Rb", "8e", 0.1768, 0, 0], ["C", "4c", 0, 0.2488, 0.25], ["C", "8g", 0.0901, 0.5421, 0.25], ["O", "4c", 0, 0.0594, 0.25], ["O", "8g", 0.1679, 0.6456, 0.25], ["N", "4c", 0, 0.6402, 0.25], ["N", "8g", 0.0901, 0.3427, 0.25], ["H", "4c", 0, 0.792, 0.25]], "relaxed_in": "r²SCAN", "starting_structure": "a calculated one from the Open Quantum Materials Database"}, "values": {"electron_mass_mₑ": 3.3, "electron_masses_by_direction_mₑ": {"along b": 1.3, "along c": 6.0, "along a": "over 50"}, "electron_density_of_states_mass_mₑ": 7.2, "effective_density_of_conduction_states_at_300_K_per_cm3": 4.9e+20, "conduction_bottom_at": "zone-boundary point k = (0.5, 0.5, 0)", "distance_to_the_next_conduction_band_eV": 0.05, "hole_mass_mₑ": 9.4, "hole_masses_by_direction_mₑ": {"along c": 7.2, "along a": 10, "along b": 13}, "hole_density_of_states_mass_mₑ": 13, "effective_density_of_valence_states_at_300_K_per_cm3": 1.1e+21, "valence_top_at": "near k = (1, 0.25, 0)", "distance_to_the_next_valence_band_eV": 0.0}, "ground_state": {"method": "r²SCAN", "program": "dft", "energy_above_hull_meV_per_atom": 0, "magnetic_order": "none"}, "notes_on_the_results": {"notes": ["Electrons, whose edge lies at the zone-boundary point k = (0.5, 0.5, 0): 1.33 mₑ along b, 5.99 along c and 370 along a, with a harmonic mean of 3.26. Their density-of-states mass, with all bands and valleys, is 7.22 mₑ. At the edge's own wavevector, the next band lies 0.35 eV higher. Among the states within 0.1 eV of the edge, that vertical distance falls to about 0.05 eV."], "on_the_method": {"known_error": "We have no test on bands as narrow as its electrons' and holes', whose masses depend strongly on the functional, and whose real carriers often hop as small polarons."}}, "run_times": {"this_property": ["r²SCAN single point with band energies, 5 runs (24 atoms, 36 k-points): from 11 s (bands at 202 k-points) to 37 s (bands at 235 k-points) on 16 vCPUs, summing to 96 s.", "r²SCAN single point with band energies (24 atoms, 36 k-points, bands at 2 k-points): 16 s on 4 vCPUs (Intel Xeon).", "BoltzTraP2, band interpolation and Boltzmann transport (24 atoms, 10 bands, 441 irreducible k-points): 9 s on 4 vCPUs (Intel Xeon).", "Together these used 27 vCPU-minutes."]}}